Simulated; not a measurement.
{"material": "amorphous SiO₂/largely crystalline HfO₂ with an oxide layer of 75% Na and 25% Ti", "family": "dipole layers between amorphous silica and largely crystalline hafnia", "design": {"dopant": "Ti", "codopant": "Na", "share": 75}, "added_cations_1e14_per_cm2": {"Na": 5.44, "Ti": 1.81}, "method": "Learned potentials made this structure. NEP89 quenched the two films, and PET-MAD relaxed them, and then, with every mass set to 25 u, melted the middle of the stack at 5000 K, held it at 3200 K for 4.5 ps, cooled it to 1400 K in 9 ps and then to 100 K, and relaxed it. r²SCAN at 500 eV (PAW, Γ point, dipole correction) then relaxed it for up to 12 steps, towards 0.12 eV/Å. Atoms tagged 0 stayed where the potentials put them, and those tagged 2 moved as one body. The undoped stacks' and crystalline oxides' values were calculated beforehand in the DFT code, with the same PAW files. A threshold shift is the vacuum step of a blank, which is the same stack with a layer of HfO₂, less this stack's.", "check_against_measurements": "This method missed its check: for six elements, differences between mean shifts were 0.32 V off, where 0.25 was allowed and predicting no change gives 0.44. That supports a large change's direction, and not its size. The other quantities are unchecked. No measured shift was compared for Na. Measured with Ti alone, in other stacks: about +0.25 V for 1 nm of its oxide (Maeng et al., Applied Physics Letters 96, 082905, 2010).", "limits": "There is no silicon channel, gate metal or fixed charge, and the layer was put at the interface by hand. The potentials have no explicit long-range electrostatics. PET-MAD's energies favour large dipoles more than r²SCAN's do, so it probably exaggerates differences between layers. The slab's free faces can set its gap. The melt's height is fixed by an assumed volume for each oxide, which the added thickness mostly repeats.", "note": "This is one small glass. Its step scatters from glass to glass by 0.6 to 1.2 V, depending on the layer, so only the mean of many is a prediction. A state's shares are as the DFT code divides it among the atoms, and another division would give other shares.", "zero_of_the_shifts": "The blank only adds HfO₂ to HfO₂, which should shift nothing, yet its vacuum step lies 0.26 ± 0.05 V from that of the stack with no layer, for an unknown cause. So the zero of these shifts is unsure by about that much, and those from the blank were mostly more negative than the measured ones.", "threshold_shift_of_all_cells_V": {"mean": -1.309, "standard_error": 0.075, "cells": 128, "mean_from_the_stack_with_no_layer": -1.045}, "r2SCAN": {"vacuum_step_hafnia_less_silica_eV": 1.412, "slab_gap_eV": 2.812, "highest_filled_state_shares": {"Si": 0.0, "O": 0.95, "Hf": 0.05, "Na": 0.0, "Ti": 0.0}, "lowest_empty_state_shares": {"Si": 0.32, "O": 0.65, "Hf": 0.0, "Na": 0.02, "Ti": 0.0}, "threshold_shift_V": -2.66, "largest_force_left_eV_per_angstrom": 0.093, "dopants": {"Na": {"effective_coordination_number": 3.9, "oxygen_bond_angstrom": 2.378, "share_of_its_oxygens_on_Si": 0.39, "share_of_its_oxygens_on_Hf": 0.65}, "Ti": {"effective_coordination_number": 4.8, "oxygen_bond_angstrom": 1.881, "share_of_its_oxygens_on_Si": 0.2, "share_of_its_oxygens_on_Hf": 0.8}}, "Si_O_Si_bridges": 44, "oxygens_on_one_Si": 8, "O_O_bonds": 0}, "structure_from_the_learned_potentials": {"cell_angstrom": [10.5, 10.5, 28.0], "elements": "Si O O O O O O Si O Si O O Si O Si Si O O O O O O O Si O Si Si Si O Si O O Si O Si O O O Si Si O O O O O O Si Si O O O O O O Si Si O O O O O Si Si O O O O Si O Si O Si Hf O O Hf O O Hf Hf Hf O O Hf O O Hf O O O O O O Hf Hf O O Hf O O O O O O O O Hf O O Hf O O Hf Hf O O Hf O O O O O O Hf O Hf O O O Hf O O O Hf Hf Hf Hf O O O O O Hf Hf O Na Ti O O O O Na O Na O Na Na Ti Na", "tags": "111010101010111010011001010101100011111010010110000111001101001101000001211112221112221121212212111211121112221221221211222121111212212121212222111111111111111", "positions_angstrom": [[6.277, 2.877, 10.727], [2.47, 9.862, 11.087], [0.975, 5.611, 13.334], [4.388, 4.452, 5.993], [2.452, 3.779, 15.642], [7.135, 4.186, 5.926], [4.767, 3.48, 10.704], [8.097, 5.47, 6.302], [4.289, 3.4, 13.339], [2.338, 1.19, 5.738], [6.38, 1.554, 9.715], [5.652, 2.505, 7.371], [4.971, 8.377, 9.339], [7.496, 6.469, 9.86], [10.161, 5.197, 12.387], [0.326, 8.301, 8.362], [8.068, 7.834, 11.9], [5.387, 7.601, 7.971], [7.51, 8.94, 6.904], [7.146, 10.382, 12.596], [3.897, 9.592, 9.116], [2.685, 3.723, 7.705], [7.8, 0.941, 7.495], [0.868, 2.534, 11.097], [9.202, 10.196, 5.349], [5.997, 9.728, 11.69], [0.176, 9.542, 5.68], [2.462, 6.132, 12.814], [9.549, 5.746, 5.601], [3.616, 0.208, 10.256], [2.403, 2.545, 11.726], [5.148, 8.707, 5.709], [6.307, 1.23, 8.142], [0.181, 9.492, 7.294], [2.544, 8.256, 10.674], [6.644, 2.598, 12.253], [9.499, 8.149, 9.373], [9.926, 6.247, 11.108], [7.338, 5.102, 9.04], [5.132, 10.328, 5.965], [6.609, 6.063, 13.544], [1.743, 5.409, 5.765], [5.978, 4.854, 8.207], [0.126, 1.252, 11.559], [0.517, 6.892, 7.572], [3.32, 1.571, 9.441], [3.644, 3.612, 11.889], [0.481, 6.482, 5.998], [0.49, 7.967, 5.213], [2.345, 2.781, 5.28], [3.814, 0.568, 5.42], [6.211, 9.054, 10.169], [1.554, 8.175, 9.394], [0.103, 3.916, 11.493], [2.765, 4.144, 6.135], [6.256, 7.944, 6.64], [7.425, 3.87, 10.08], [3.962, 7.498, 10.291], [8.501, 5.274, 7.877], [4.77, 0.303, 11.403], [6.557, 0.323, 5.302], [7.849, 10.387, 6.233], [6.894, 7.556, 13.063], [2.071, 7.513, 12.028], [1.267, 0.123, 5.108], [1.051, 2.774, 9.433], [5.297, 0.058, 7.591], [2.272, 2.344, 8.451], [1.971, 1.234, 7.321], [5.749, 4.013, 6.817], [7.004, 6.656, 6.022], [8.748, 7.259, 10.556], [9.981, 2.223, 22.457], [4.675, 0.078, 18.442], [7.173, 4.475, 19.084], [2.19, 5.567, 18.304], [7.567, 1.892, 14.635], [3.584, 3.972, 22.883], [2.141, 7.471, 21.362], [4.732, 5.72, 22.45], [3.925, 5.011, 15.599], [7.526, 8.181, 14.443], [9.002, 10.466, 15.433], [9.98, 5.722, 22.465], [5.981, 5.721, 20.865], [6.023, 0.47, 22.831], [3.843, 2.081, 18.956], [0.489, 4.637, 17.712], [8.832, 7.474, 22.892], [5.253, 0.854, 14.58], [8.835, 0.479, 22.892], [2.357, 0.447, 19.308], [8.833, 3.971, 22.887], [4.73, 9.218, 22.455], [3.148, 9.11, 18.752], [0.731, 9.216, 20.88], [6.161, 9.776, 16.49], [8.012, 5.869, 15.1], [2.975, 9.2, 16.791], [0.774, 3.974, 22.83], [7.304, 7.604, 19.129], [2.961, 5.077, 11.684], [0.28, 2.884, 14.953], [3.259, 9.219, 21.068], [4.8, 7.923, 18.74], [7.57, 0.216, 19.288], [4.169, 0.192, 16.246], [8.511, 2.224, 21.068], [0.775, 0.472, 22.83], [7.397, 7.473, 21.358], [9.804, 6.554, 15.58], [3.583, 7.47, 22.882], [9.982, 9.222, 22.467], [5.975, 6.163, 18.667], [8.51, 9.225, 21.081], [3.255, 5.721, 21.066], [0.435, 4.891, 15.769], [0.738, 2.222, 20.874], [5.669, 3.752, 15.465], [8.323, 2.198, 17.618], [0.729, 5.725, 20.878], [3.262, 2.22, 21.073], [6.024, 3.977, 22.83], [6.99, 3.612, 17.308], [3.584, 0.469, 22.886], [9.249, 1.92, 15.921], [0.434, 1.308, 16.99], [3.469, 6.216, 14.044], [8.674, 4.128, 15.941], [7.398, 0.474, 21.364], [2.046, 6.14, 16.352], [8.509, 5.724, 21.077], [6.023, 7.467, 22.826], [7.21, 10.201, 14.752], [7.394, 3.974, 21.358], [6.385, 9.409, 18.579], [4.73, 2.221, 22.462], [2.08, 7.416, 19.164], [5.984, 2.227, 20.88], [4.199, 5.446, 17.608], [0.774, 7.473, 22.84], [5.984, 9.217, 20.873], [2.146, 3.97, 21.357], [2.147, 0.47, 21.359], [8.991, 5.014, 13.409], [8.666, 1.609, 12.438], [1.73, 1.945, 15.897], [2.665, 3.787, 19.226], [6.765, 5.823, 16.8], [2.496, 0.622, 14.959], [5.413, 2.704, 18.041], [0.998, 8.216, 15.896], [5.568, 8.406, 12.582], [1.732, 0.447, 12.907], [3.216, 1.761, 17.072], [9.943, 10.453, 19.071], [0.62, 5.135, 9.329], [5.869, 2.519, 14.04], [9.991, 3.082, 19.04]]}, "structure_after_r2SCAN": {"cell_angstrom": [10.5, 10.5, 28.0], "elements": "Si O O O O O O Si O Si O O Si O Si Si O O O O O O O Si O Si Si Si O Si O O Si O Si O O O Si Si O O O O O O Si Si O O O O O O Si Si O O O O O Si Si O O O O Si O Si O Si Hf O O Hf O O Hf Hf Hf O O Hf O O Hf O O O O O O Hf Hf O O Hf O O O O O O O O Hf O O Hf O O Hf Hf O O Hf O O O O O O Hf O Hf O O O Hf O O O Hf Hf Hf Hf O O O O O Hf Hf O Na Ti O O O O Na O Na O Na Na Ti Na", "tags": "111010101010111010011001010101100011111010010110000111001101001101000001211112221112221121212212111211121112221221221211222121111212212121212222111111111111111", "positions_angstrom": [[6.275, 2.93, 10.668], [2.471, 9.918, 11.059], [0.983, 5.636, 13.192], [4.388, 4.452, 5.993], [2.465, 3.912, 15.38], [7.135, 4.186, 5.926], [4.769, 3.534, 10.6], [8.097, 5.47, 6.302], [4.299, 3.562, 13.228], [2.338, 1.19, 5.738], [6.403, 1.586, 9.694], [5.652, 2.505, 7.371], [4.981, 8.418, 9.323], [7.478, 6.52, 9.815], [10.16, 5.209, 12.279], [0.326, 8.301, 8.362], [8.096, 7.921, 11.819], [5.387, 7.601, 7.971], [7.51, 8.94, 6.904], [7.236, 10.496, 12.439], [3.879, 9.614, 9.104], [2.685, 3.723, 7.705], [7.8, 0.941, 7.495], [0.882, 2.532, 11.07], [9.202, 10.196, 5.349], [6.05, 9.836, 11.603], [0.176, 9.542, 5.68], [2.451, 6.19, 12.661], [9.549, 5.746, 5.601], [3.619, 0.252, 10.242], [2.421, 2.596, 11.643], [5.148, 8.707, 5.709], [6.307, 1.23, 8.142], [0.181, 9.492, 7.294], [2.561, 8.32, 10.612], [6.651, 2.681, 12.178], [9.497, 8.188, 9.337], [9.922, 6.251, 10.991], [7.332, 5.135, 9.034], [5.132, 10.328, 5.965], [6.611, 6.167, 13.423], [1.743, 5.409, 5.765], [5.978, 4.854, 8.207], [0.11, 1.26, 11.505], [0.517, 6.892, 7.572], [3.352, 1.601, 9.404], [3.637, 3.69, 11.785], [0.481, 6.482, 5.998], [0.49, 7.967, 5.213], [2.345, 2.781, 5.28], [3.814, 0.568, 5.42], [6.236, 9.132, 10.083], [1.59, 8.234, 9.327], [0.091, 3.918, 11.396], [2.765, 4.144, 6.135], [6.256, 7.944, 6.64], [7.457, 3.895, 10.04], [3.989, 7.545, 10.289], [8.501, 5.274, 7.877], [4.8, 0.374, 11.336], [6.557, 0.323, 5.302], [7.849, 10.387, 6.233], [6.912, 7.658, 12.98], [2.002, 7.572, 11.919], [1.267, 0.123, 5.108], [1.028, 2.74, 9.393], [5.297, 0.058, 7.591], [2.272, 2.344, 8.451], [1.971, 1.234, 7.321], [5.749, 4.013, 6.817], [7.004, 6.656, 6.022], [8.75, 7.291, 10.507], [9.945, 2.378, 22.184], [4.652, 0.196, 18.167], [7.155, 4.58, 18.88], [2.207, 5.714, 18.071], [7.58, 2.016, 14.536], [3.548, 4.126, 22.611], [2.105, 7.625, 21.089], [4.696, 5.875, 22.177], [3.945, 5.134, 15.381], [7.563, 8.292, 14.331], [9.08, 10.588, 15.215], [9.944, 5.877, 22.193], [5.945, 5.876, 20.592], [5.987, 0.624, 22.558], [3.832, 2.204, 18.703], [0.518, 4.776, 17.484], [8.796, 7.628, 22.62], [5.284, 0.962, 14.366], [8.799, 0.634, 22.619], [2.355, 0.608, 19.031], [8.797, 4.126, 22.614], [4.694, 9.372, 22.183], [3.132, 9.247, 18.512], [0.695, 9.37, 20.608], [6.172, 9.888, 16.265], [8.041, 5.968, 14.97], [2.961, 9.314, 16.548], [0.738, 4.128, 22.557], [7.287, 7.733, 18.874], [2.922, 5.134, 11.512], [0.292, 2.996, 14.669], [3.223, 9.374, 20.795], [4.774, 8.04, 18.497], [7.537, 0.36, 19.014], [4.167, 0.288, 16.012], [8.475, 2.378, 20.795], [0.739, 0.627, 22.558], [7.361, 7.627, 21.086], [9.841, 6.672, 15.345], [3.547, 7.625, 22.61], [9.946, 9.376, 22.195], [5.957, 6.295, 18.443], [8.474, 9.379, 20.808], [3.219, 5.875, 20.794], [0.455, 4.995, 15.551], [0.702, 2.376, 20.602], [5.702, 3.897, 15.31], [8.423, 2.339, 17.454], [0.693, 5.88, 20.606], [3.226, 2.374, 20.801], [5.988, 4.132, 22.558], [7.02, 3.692, 17.142], [3.548, 0.623, 22.614], [9.319, 2.048, 15.75], [0.516, 1.449, 16.724], [3.509, 6.346, 13.821], [8.747, 4.249, 15.772], [7.362, 0.628, 21.091], [2.081, 6.258, 16.104], [8.473, 5.878, 20.805], [5.987, 7.622, 22.554], [7.264, 10.324, 14.604], [7.358, 4.128, 21.086], [6.367, 9.531, 18.353], [4.694, 2.375, 22.19], [2.044, 7.571, 18.888], [5.948, 2.382, 20.607], [4.217, 5.562, 17.369], [0.738, 7.627, 22.567], [5.948, 9.371, 20.601], [2.11, 4.125, 21.085], [2.111, 0.624, 21.087], [8.964, 5.043, 13.258], [8.697, 1.828, 12.4], [1.785, 2.073, 15.588], [2.683, 3.927, 18.952], [6.808, 5.923, 16.617], [2.536, 0.731, 14.67], [5.449, 2.745, 17.779], [0.97, 8.294, 15.813], [5.607, 8.542, 12.51], [1.354, 0.114, 12.905], [3.247, 1.895, 16.784], [9.914, 10.667, 18.825], [0.51, 5.05, 9.278], [5.886, 2.639, 13.946], [9.996, 3.309, 18.851]]}, "run_times": ["melt and quench of 2 cells with the learned potential PET-MAD, 64 runs (159 atoms): 2,550 to 6,234 s each on 4 vCPUs (AMD EPYC, Intel Xeon).", "r²SCAN relaxation, 128 runs (159 atoms): 99 to 938 s each on 16 vCPUs (AMD EPYC, Intel Xeon).", "HSE06 single point, 4 runs (159 atoms): 542 to 815 s each on 16 vCPUs (AMD EPYC, Intel Xeon)."]}